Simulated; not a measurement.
{"formula": "MnPd3Ga", "space_group": "C2/c", "property": "magnetic moments under pressure", "method": {"name": "r²SCAN, from cells of slightly less and more volume with the shape and atoms relaxed, at 0 K", "program": "dft", "known_error": "In our tests of r²SCAN on three strongly magnetic metals, the net moment's fall with pressure was within 12% of the measured one in two of them, but three times too small in YFe₂, and in 29 crystals whose d ln m/d ln V was 1 or more, another meta-GGA found no magnetic order in half, and typically differed by a factor of two in the rest."}, "notes": ["The remaining notes are on the crystal's structure and ground state.", "r²SCAN can give a metal moments that are too large, or that the real one lacks, and can choose the wrong order."], "caution": "The crystal's structure or ground state is in some doubt; see the notes after the results.", "structure": {"cell": {"a": 4.441, "b": 15.085, "c": 4.441, "beta": 99.07}, "sites": [["Mn", "4e", 0, 0.1486, 0.25], ["Pd", "4e", 0, 0.5582, 0.25], ["Pd", "4e", 0, 0.7497, 0.25], ["Pd", "4e", 0, 0.9415, 0.25], ["Ga", "4e", 0, 0.3546, 0.25]], "relaxed_in": "r²SCAN", "starting_structure": "a calculated one from the Alexandria database"}, "values": {"log_moment_slope_with_log_volume": 0.33, "hydrostatic_bulk_modulus_GPa": 154}, "ground_state": {"method": "r²SCAN", "program": "dft", "energy_above_hull_meV_per_atom": 54, "magnetic_order": "antiferromagnetic"}, "notes_on_the_results": {"notes": ["With 2% less and more volume (steps of 0.02 in ln V), and the shape and atoms relaxed, in the same magnetic order, the pressure changes by +3.25 and −2.93 GPa, which is a bulk modulus of 154 GPa. Each 1% of volume changes a by 0.34%, b by 0.34% and c by 0.33%, and the angles too.", "The integral of the spin density's size, which is 0.92 μB per atom, changes by −0.67% when squeezed and by +0.65% when stretched, so d ln m/d ln V is 0.33.", "The remaining notes are on the crystal's structure and ground state.", "In its magnetic order, a distortion strains the crystal by up to 0.2% and shifts atoms by up to 0.01 Å, which is averaged out in the structure that is given."]}, "run_times": {"this_property": ["r²SCAN relaxation in a fixed cell, 11 runs (20 atoms, 336 k-points, spin-polarised): from 2.1 min (2 steps) to 5.0 min (4 steps) on 16 vCPUs (Intel Xeon), summing to 40 min."]}}